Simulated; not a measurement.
{"step": "MoOCl4* → MoOCl3* + Cl*", "covered_by": "NH*, 12 in the cell, or 10.8 a nm²", "face": "Mo(321)", "about": "Part of a network of reactions for the thermal atomic layer deposition of Mo on itself. The slab was cut from the crystal at rev-vdW-DF2's lattice (a = 3.149 Å), and is 8.2 Å thick, with its lowest 45% of atoms held. It has narrow (110) terraces, between close-packed steps. In rev-vdW-DF2's tests of this slab with Cl, CO and an adatom, a finer k-mesh than the energies' moved an energy of adsorption by up to 0.02 eV (0.9%), a wider cell (where the site was the same) by 0.010 eV (0.5%), and more held layers by 0.007 eV (0.4%), where the percentages are of those energies' mean size.", "method": "Plane-wave PAW DFT in our DFT code. rev-vdW-DF2 made the structures and vibrations, from starts that learned potentials proposed, and r²SCAN+rVV10, optB88-vdW and RPBE are single points on those structures. optB88-vdW is close kin to rev-vdW-DF2, so their agreement shows little. RPBE has no dispersion, so it binds large fragments too weakly, to the slab and to each other. A star marks what is adsorbed. Energies are electronic, with no zero-point energy unless they say so. PET-MAD ran with D3 dispersion. The slab is Mo66, with its lowest 30 atoms held, in a cell of 1.11 nm² by 25 Å, with a dipole correction. Its k-mesh is 2×2 shifted for structures and 3×3 for energies, which are extrapolated from a Gaussian smearing of 0.2 eV. Each energy had a search for lower electronic states. rev-vdW-DF2's also tested for a magnet, and the other methods have spin only where it found one. In a bond or a structure the slab's atoms are marked (s) and the layer's (l), and z is from the slab's highest atom under the layer alone. Atoms count as bonded within 1.22 times the sum of their covalent radii plus 0.1 Å, and hollows of different stacking aren't told apart. Wavenumbers are with the slab held still, so by the reduced mass the stretch of a bond to one of its atoms is too low, by up to about half where that atom is much the lighter. The layer is held still too, so the stretch of a heavy atom's bond to one of its light atoms can be several times too low. The layer's copies are spectators, and whatever the equation names is added to them. Every structure has that same count, which stay whole on the slab but are arranged anew, and its energy is taken against the layer alone, as its own search arranged it, which needn't be the lowest way. What is added can squeeze the spectators into the rest of a small cell, which can cost more than on a wide face at this coverage. Only a metal atom that is added, bare or in a complex, may bond to spectators, and not if one of its ligands is their like. Any other bond to one counts as another species, and so as another step. Whether such a layer would form, or last at a process's temperature, isn't tested here. Each reactant and product is at its lowest found, in a cell of its own with the whole layer. But MoOCl4* was sought by landing the free molecule, so a lower form may lie behind a barrier. A path may pass through such a form, and the values still count from the given one.", "the_layer_alone_in_rev-vdW-DF2": {"copies_by_their_bonds": {"N to 3 Mo": 12}}, "search": "The learned potential PET-MAD began 18 scans and 40 guesses with the bonds half made, tried tops in 64 further arrangements of the spectators, and refined the lowest. DFT tried 4 of its lowest paths, and a lower one may exist. Moves between sites, of the spectators too, are taken to be faster than the step.", "known_errors": ["Against 15 barriers of small molecules on Ru, Rh, Ir and NiAl, derived from measurements (three are those of functionals that match molecular beams, one of them RPBE), the mean absolute error was 0.41 eV (46% of the mean size) in rev-vdW-DF2, 0.50 (55%) in r²SCAN+rVV10, 0.35 (39%) in optB88-vdW and 0.16 (18%) in RPBE. On average rev-vdW-DF2 put the 7 from the gas 0.56 eV (77%) too low, the 5 splittings on the surface 0.29 eV (31%) too low and the 3 recombinations 0.28 eV (22%) too high. In rev-vdW-DF2, 29 differences between them of over 0.2 eV (0.87 on average) were 58% off, and 86% had the right sign. So rev-vdW-DF2 missed our pass mark (0.2 eV and 25%, with differences under 50% off and 85% right in sign). RPBE met it. Trends between faces are barely tested. No measured case had a halogen, a precursor or a large ligand, or was on Mo or a silicide.", "In all 26 whole reactions that were checked against tabulated enthalpies (of metal halides, carbonyls and RuO₄), all four methods put the way from the gaseous precursor to the film too far uphill, by a mean 1.6 to 1.9 eV a molecule (47% to 57% of the mean size). Their spread doesn't show this error, and how it's shared among the steps is unknown.", "That check is of clean faces. Among spectators only two values were checked, water's binding among O on Ru and CO's barrier to burning among O on Rh (with 0.44 of a layer, against the measured 0.5), and the mean absolute error was 0.18 eV (20% of the mean size) in rev-vdW-DF2, 0.33 (37%) in r²SCAN+rVV10, 0.18 (21%) in optB88-vdW and 0.27 (30%) in RPBE. These are too few for a pass.", "A lower arrangement may exist. A fragment that is no step's reactant has seldom had such a start.", "Of 161 random states and tops on covered faces, a search twice as long from another seed found one lower by over 0.1 eV for 29 (18%), by 1.12 eV at most, and only a higher one for 25. It found one for 1 of the 2 that had none.", "In 14 random cases with no spin in the narrower cells, VASP's r²SCAN+rVV10 gave the saddles' heights over their two ends within 0.008 eV of this program's on average (1.0% of their mean size), and 0.04 eV at worst."], "outcome": "On the lowest proposed path DFT found no saddle, and its start relaxed straight to the products. The top is no stationary point: DFT relaxed it with its reacting coordinates held where PET-MAD's path was highest, and with springs on any other bond within the adsorbate that was about to part.", "entrance": "PET-MAD pressed the molecule through the layer onto the slab and lifted it off in several ways, and DFT relaxed only the highest point of the lowest one or two, with the height of its centre held and springs that keep its bonds from stretching far, which can raise it. A point whose layer then moved by over 0.8 Å is passed over, so the easiest way in may be lower. It lay 2.9 Å from the slab, and at -2.27 eV against the free molecule in rev-vdW-DF2. So no clear barrier over the gas was seen, but the potential may hide one further in. In rev-vdW-DF2 it takes 0.7 eV/Å to hold it there, so it's on a steep slope, and the top lies elsewhere.", "in_rev-vdW-DF2": {"apart": {"MoOCl4*": "Mo to 3 Mo; Cl to 2 Mo; Cl to 1 Mo; O to 3 Mo"}, "along_the_path": {"top": {"eV_against_the_top_on_the_structures_mesh": 0.0, "parting_Mo1–Cl4_Å": 3.09, "bonded": "Mo to 3 Mo; Cl to 2 Mo (×2); O to 3 Mo"}, "after": {"eV_against_the_top_on_the_structures_mesh": -0.35, "parting_Mo1–Cl4_Å": 3.12, "bonded": "Mo to 4 Mo; Cl to 2 Mo (×2); O to 3 Mo"}}, "at_the_top": {"bonds_to_the_slab_Å": {"Mo1–Mo(s)": [2.48, 2.59, 3.05], "Cl2–Mo(s)": [2.45, 2.59], "Cl4–Mo(s)": [2.47, 2.47], "O6–Mo(s)": [2.06, 2.11, 2.16]}, "own_bonds_Å": {"Mo1–Cl2": 2.87, "Mo1–Cl3": 2.44, "Mo1–Cl5": 2.31, "Mo1–O6": 2.02}, "bader_charge_e": -2.21, "bader_charges_e": {"Mo1": 1.14, "Cl2": -0.56, "Cl3": -0.61, "Cl4": -0.55, "Cl5": -0.53, "O6": -1.09}, "work_function_eV": {"the_layer_alone": 2.74, "with_it": 4.59}, "wavenumbers_cm-1": "50i 49 68 87 120 129 140 145 172 186 221 258 263 264 356 411 487 540", "to_the_nearest_spectators_Å": ["Cl3–H(l) 2.26", "Cl3–H(l) 2.41", "Cl4–N(l) 2.98"], "structure_Å": "Mo1 0.00 0.00 1.76; Cl2 -0.82 2.74 1.99; Cl3 -0.83 -2.19 2.47; Cl4 3.02 -0.63 2.04; Cl5 0.66 0.60 3.88; O6 -1.62 0.36 0.61; Mo(s) -1.03 -0.78 -1.00; Mo(s) 1.76 -0.02 0.00; Mo(s) -0.21 1.73 -0.16; Mo(s) -2.25 3.72 0.07; Mo(s) 3.81 -1.94 0.11; Mo(s) -2.98 1.11 -0.89; H(l) -0.63 -3.69 0.79; H(l) -2.51 -1.98 0.76; N(l) 5.07 -2.68 1.39"}}, "notes": ["Where a top lies below the reactants or the products, the barrier is only the rise to the higher of those."], "doubts": ["Some of these results are doubtful; see the notes after them."], "notes_on_the_results": {"doubts": ["MoOCl4* has a pose 0.86 eV lower in rev-vdW-DF2 that counts as broken, though its Mo–Cl distance is only 3.21 Å, so its energy depends on where a bond is taken to end.", "In rev-vdW-DF2 1 of 7 starts of MoOCl4* didn't stay as they were. The lowest of those became MoOCl3* + Cl*, 0.86 eV below the given state, which may be short-lived.", "On PET-MAD 50 of 64 starts of MoOCl4* on the clean face broke up, so it may split as it lands. Its state is only the lowest that stayed whole."]}, "run_times": ["a search for a fragment's layers with the learned potential PET-MAD (114 atoms): 2,376 s on 16 vCPUs (AMD EPYC).", "anneals by molecular dynamics, and relaxations with a learned potential, and not DFT (90 atoms): 129 s on one shared H100.", "relaxations with a learned potential, and not DFT (90 atoms): 1 s on one shared H100.", "rev-vdW-DF2 relaxation of a slab in our DFT code, 3 runs (90 atoms): 110 to 214 s each on 16 vCPUs (AMD EPYC, Intel Xeon).", "rev-vdW-DF2 single point on a slab in our DFT code, with a search for lower electronic states, 3 runs (90 to 96 atoms): 76 to 439 s each on 16 vCPUs (AMD EPYC, Intel Xeon).", "a search for a fragment's poses with the learned potential PET-MAD (72 atoms): 441 s on 16 vCPUs (AMD EPYC).", "a search for a step's saddles with the learned potential PET-MAD, 2 runs (72 to 96 atoms): 631 to 3,501 s each on 16 vCPUs (AMD EPYC, Intel Xeon).", "a search for a fragment's poses among spectators with the learned potential PET-MAD (96 atoms): 1,340 s on 16 vCPUs (Intel Xeon).", "rev-vdW-DF2 search for a saddle and its ends in our DFT code, with the learned potential PET-MAD choosing the steps (96 atoms): 923 s on 16 vCPUs (AMD EPYC).", "r²SCAN+rVV10 single point on a slab in our DFT code, with a search for lower electronic states, 2 runs (90 to 96 atoms): 197 to 241 s each on 16 vCPUs (AMD EPYC, Intel Xeon).", "optB88-vdW single point on a slab in our DFT code, with a search for lower electronic states, 2 runs (90 to 96 atoms): 57 to 70 s each on 16 vCPUs (AMD EPYC).", "RPBE single point on a slab in our DFT code, with a search for lower electronic states, 2 runs (90 to 96 atoms): 50 to 100 s each on 16 vCPUs (AMD EPYC, Intel Xeon).", "rev-vdW-DF2 force constants of an adsorbate by finite differences in our DFT code (96 atoms): 587 s on 16 vCPUs (AMD EPYC)."]}